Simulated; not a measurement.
{"formula": "Na4Ni(P2O7)F2", "space_group": "Imma", "property": "lattice thermal conductivity", "of": {"temperature_K": 300}, "method": {"name": "harmonic phonons by finite displacements in r²SCAN+U", "program": "Our DFT code for the forces and phonopy 4.13 for the interpolation, with our own scripts for the force constants and sums", "known_error": "In our tests of r²SCAN, 11 of 136 crystals with a measured structure had an imaginary mode, and in 7 crystals whose lowest mode was at 20i to 73i cm⁻¹, VASP's lay within 9 cm⁻¹ of it."}, "notes": ["Wavevectors q are in the reciprocal axes of the conventional cell. After ≡ comes the shortest equivalent one.", "The remaining notes are on the crystal's structure and ground state.", "In our tests on oxides of divalent Mn or Ni, the gap in r²SCAN with a U was mostly too narrow, by up to 1.8 eV.", "r²SCAN+U can choose the wrong magnetic order, or give one to a crystal that really has none."], "caution": "Some of these results are doubtful; see the notes after them.", "values": {"conductivity_W_per_m_K": null}, "structure": {"cell": {"a": 7.035, "b": 14.954, "c": 7.759}, "sites": [["Na", "8g", 0.25, 0.0167, 0.25], ["Na", "8h", 0, 0.1389, 0.9513], ["Ni", "4c", 0.25, 0.25, 0.25], ["P", "8h", 0, 0.1524, 0.5311], ["O", "4e", 0, 0.25, 0.6291], ["O", "8h", 0, 0.0847, 0.6745], ["O", "16j", 0.1803, 0.1495, 0.422], ["F", "4a", 0, 0, 0], ["F", "4e", 0, 0.25, 0.1329]], "relaxed_in": "r²SCAN+U (U = 2.4 eV on Ni)", "starting_structure": "a calculated one from the Materials Project"}, "ground_state": {"method": "r²SCAN+U", "program": "our DFT code", "energy_above_hull_meV_per_atom": 0, "magnetic_order": "antiferromagnetic"}, "notes_on_the_results": {"notes": ["No conductivity was calculated, since the Boltzmann equation needs every phonon to be real.", "There are imaginary modes at 5 of the 5 wavevectors that were calculated. The lowest calculated mode is 86i cm⁻¹ at the zone-boundary point q = (0, 0, 1) ≡ (0, 1, 0). It has 51% of its kinetic energy on Na and 48% on F. F moves furthest. So the crystal would distort at 0 K, unless zero-point motion prevents it. Heat can make such a structure stable, which harmonic phonons can't show."]}, "run_times": {"this_property": ["Our DFT code, r²SCAN+U single point, 133 runs (spin-polarised): from 28 s (32 atoms, 4×4×4 k-mesh) to 2.4 min (64 atoms, 32 k-points) on 16 vCPUs, summing to 2.9 h.", "Our DFT code, PBEsol+U single point (32 atoms, 32 k-points, spin-polarised): 29 s on 4 vCPUs (AMD EPYC).", "Our DFT code, PBEsol+U single point (32 atoms, 96 k-points, spin-polarised): 14 s on 16 vCPUs (AMD EPYC).", "Our DFT code, PBEsol+U relaxation (32 atoms, 32 k-points, spin-polarised, 6 steps): 22 s on 16 vCPUs (AMD EPYC).", "Our DFT code, PBEsol+U single point with band energies, 2 runs (32 atoms, 96 k-points, spin-polarised): 22 s (bands at 25 k-points) and 35 s (bands at 44 k-points) on 16 vCPUs (AMD EPYC).", "Our DFT code, PBEsol+U DFPT permittivity and Born charges with their ground state (32 atoms, 32 k-points, further k-points of its own for the field's response, spin-polarised): 79 s on 16 vCPUs (AMD EPYC).", "phonopy, phonon spectrum and thermal properties from given force constants (32 atoms): 18 s on 4 vCPUs (AMD EPYC).", "phonopy, phonon density of states from given force constants (32 atoms): 8 s on 4 vCPUs (AMD EPYC).", "Together these used 48 vCPU-hours."]}}